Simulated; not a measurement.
{"formula": "Na3Mg2TaO6", "space_group": "C2/m", "property": "band gap", "method": {"name": "HSE06, without phonons or spin–orbit coupling, but for the values that name the coupling", "program": "dft"}, "notes": ["The change that spin–orbit coupling makes to the gap is from HSE06 made self-consistent with it.", "Coordinates of k are in the reciprocal axes of the conventional cell."], "structure": {"cell": {"a": 5.314, "b": 9.2, "c": 5.648, "beta": 108.27}, "sites": [["Na", "2a", 0, 0, 0], ["Na", "4g", 0, 0.3275, 0], ["Mg", "4h", 0, 0.1663, 0.5], ["Ta", "2d", 0, 0.5, 0.5], ["O", "4i", 0.2513, 0, 0.7032], ["O", "8j", 0.2263, 0.3415, 0.7037]], "relaxed_in": "r²SCAN", "starting_structure": "a calculated one from the Alexandria database"}, "values": {"band_gap_eV": 6.09, "gap_type": "indirect", "valence_top_at": "Γ", "conduction_bottom_at": "zone-boundary point k = (0, 1, 0)", "least_direct_gap_eV": 6.19, "least_direct_gap_at": "zone-boundary point k = (0, 0, 0.5)", "band_gap_with_spin_orbit_eV": 6.02, "least_direct_gap_with_spin_orbit_eV": 6.12}, "ground_state": {"method": "r²SCAN", "program": "dft", "energy_above_hull_meV_per_atom": 7, "band_gap_eV": 4.99, "band_gap_with_spin_orbit_eV": 4.91, "magnetic_order": "none"}, "notes_on_the_results": {"on_the_method": {"known_error": "In our tests on 35 oxides of early transition metals to which it gave over 4 eV, HSE06's gap was always wider than the measured one, mostly an edge of absorption, by 1.0 eV on average."}}, "run_times": {"this_property": ["HSE06 single point with band energies, 2 runs (12 atoms): 6 s (30 k-points, bands at 1 k-point) and 11 s (36 k-points, bands at 4 k-points) on 16 vCPUs (AMD EPYC).", "HSE06+SOC single point with band energies (12 atoms, 30 k-points, bands at 1 k-point): 58 s on 16 vCPUs (Intel Xeon).", "Together these used 20 vCPU-minutes."]}}